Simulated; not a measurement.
{"film": "Cu", "face": "Cu(111)", "precursor": "Cu(acac)2", "co_reactants": ["SiH(CH3)3"], "abbreviations": {"Hacac": "acetylacetone (enol), C5H8O2", "acac": "acetylacetonate, C5H7O2"}, "about": "A calculated cycle of thermal atomic layer deposition (ALD), in growth on one face of the film itself, so it says nothing of nucleation on another material. Its values are calculated, and use a measurement only where they say so. The precursor and the process may never have been tried, and volatility wasn't calculated. * marks an adsorbed species, (g) a gas and (s) a solid. Formulas show which atoms are joined, and no multiple bonds.", "caveat": "In rev-vdW-DF2's tests of this slab with Cl, CO and an adatom, a finer k-mesh than the energies' moved an energy of adsorption by up to 0.02 eV (1.4%), a wider cell (where the site was the same) by 0.03 eV (2.2%), and more held layers by 0.04 eV (3.0%), where the percentages are of those energies' mean size.", "series": ["Thermal ALD on Cu(111) with SiH(CH3)3, in which the metal's precursor changes", "Thermal ALD on Cu(111) from Cu(acac)2, in which the co-reactant changes", "Thermal ALD from Cu(acac)2 and SiH(CH3)3, in which the film or its face changes"], "conditions": "Cu(acac)2 at 10 Pa for 2 s, then SiH(CH3)3 at 100 Pa for 10 s, each followed by 5 s in vacuum.", "method": {"slab": "The slab was cut from the crystal at rev-vdW-DF2's lattice (a = 3.608 Å), and is 6.2 Å thick, with its lowest 50% of atoms held.", "dft": "Plane-wave PAW DFT in our DFT code. Each adsorbed fragment and each step was calculated alone on a slab about 11 to 14 Å wide. Learned potentials proposed poses and paths, and rev-vdW-DF2 gave the structures and the adsorbates' harmonic vibrations. r²SCAN+rVV10, optB88-vdW and RPBE are single points on those. optB88-vdW is close kin to rev-vdW-DF2, so their agreement shows little. RPBE has no dispersion, and can leave a molecule unbound on those structures, which acts as a false barrier to its landing, so its kinetics means little for bulky precursors.", "network": "The steps were listed by rule: the loss of each ligand, the scissions of small fragments, chosen transfers of H and of ligands, and the ways to volatile products. A step outside that list may be faster. A metal complex or silane that any of our cycles doses is taken only in the pose in which it lands, even where a step makes it on the face. Some have a form that is lower by 0.2 to about 2 eV, so such a step can be far too slow. A larger ligand breaks down only by the one or two routes that a rough search with the learned potential PET-MAD found easiest, and takes H in one order. That choice matters: for one Ru precursor, adding other cycles' carbon fragments cut the growth 7 to 600 times, and the precursor's own deposition thousands of times.", "rates": "Harmonic transition-state theory, on the adsorbates' own modes less a saddle's lowest, with those under 50 cm⁻¹ raised to that, and ideal gases with their full entropy. There's no tunnelling, and equivalent paths count once. Diffusion and a molecule's landing in its adsorbed state are assumed to have no barrier. An atom joins or leaves a solid, with no barrier, as a bare adatom. On a flat face a lone one usually lies well above the solid, so the last ligand may leave more easily at a real step or island. A metal atom can also do so with one of the face's O, as at a kink, and in a further run with one halogen. Either can give etching, which may or may not be real. Where DFT's layers of a compound film's own elements, or of Al or Zn, gather into islands, atoms also pass straight between those and the solids, which can speed etching as well as growth, though a step's values are a lone adatom's. Other atoms first have to leave theirs.", "simulation": "Our own mean-field rate equations, with 15 sites a nm² and nothing fitted to measurements, ran from the clean face for up to 100 cycles. Residues can go on building up for thousands, so even a growth that isn't marked as still changing may later fall, or stop. By-products never return, one with a metal, Si or B but no C or H leaves no faster than its vapour pressure in that functional allows (where it isn't also a reactant, and the calculated solids and 100 Pa of O2 can make it up; RPBE's is often many powers of ten above the others', and can give false etching), and the face keeps its structure. In a cycle, residues stay on top and block the face, and a solid that their chemical potentials favour is only noted. The precursor was also run by itself, on the steps that all its cycles on this face share, and once more with its metal's carbides, nitrides, oxides and phosphides free to grow and one atomic layer of the film within reach. Any carbon of its own can also become graphite, with no barrier, in a third such run, and in no other. In those three its own O, and its N except on a nitride, are crowded as its other fragments are. No other solid has a surface of its own, so the model can miss the growth of an oxide that ends a real window. The cycles ended sooner only where they repeated exactly, or were very slow to integrate. Any others are marked as still changing if their deposit varied by over 5% plus 0.005 atoms a nm² in the last 30, unless they swing. A swing's mean can depend on the time steps. Si or B that nothing takes up stays adsorbed, so its dose limits itself by assumption. Bare foreign adatoms that are under 1e-20 a site name no solid, unless the face also holds islands of them, or bare carbon chains.", "crowding": "A fragment's binding weakens as in DFT's layers of it, or of one with the same two or more atoms other than H, and steeply beyond the densest, which a small cell can make too sharp for a large ligand. Any other, and NH3, is raised by the layer's spreading pressure times its van der Waals footprint, and if it's volatile by at most its binding. Any attraction in DFT's layers is left out, unless single atoms gather into islands. A gas with a calculated vapour pressure counts as volatile above 1e-4 Pa, a sharp switch that can itself start or stop the growth. Only this cycle's own layers lend their curves, so another cycle on this face may crowd the same fragment differently. A molecule that may lie on top of the layer takes almost no room, so one that evaporates slowly can pile up past a layer. A metal complex's saddle is raised as its reactants are, and any other by the mean of its two sides. There are no hydrogen bonds between unlike species, so NH3 and H2O are hindered too much. In 5678 of our rev-vdW-DF2 calculations of a fragment or a saddle in a layer of another, made after this rule was chosen, the mean rise was 0.52 eV, and 0.80 eV by this rule, whose mean error was 0.50 eV (77% of the rises' mean size). 40% of those layers were of O, CO, Cl or F, and 75% on pure metals. A full layer can jam, since a step's products need their whole size in it, which can give a false lack of growth. Growth can be very sensitive to those sizes: making one residue 7% smaller cut one cycle's a hundredfold, and giving fragments that differ only in H their own sizes, in place of one, moved some onsets by over 200 K, in several functionals alike. The model also assumes that H crowds only H, that bare metal atoms crowd only each other, that a co-reactant's own O, N, halogen, Si, B, Al or Zn species crowd only each other (but for O beside a halide or oxide precursor), and that all the rest crowd each other. In DFT's layers those groups do crowd each other. The assumption stands in for a real layer's defects and for reactions on top of it, so the groups' amounts can add up to more than a real face holds. One further run has a single group. Where a layer was calculated in two cells, and its lone fragment binds more strongly in the wider one than in the narrower, that gain is left out, as is any smaller repulsion."}, "checks_against_measurements": ["This model missed our pass mark against published processes (70% of each outcome right, and temperatures within 50 K, better than guessing their median and 75% in order). So did an earlier version, whose cases guided its changes. It ran at its own doses, on flat faces, and is fitted to no case, but wasn't built blind to any. Growth counted, self-limited or not, at any temperature that the paper tried, unless one foreign solid stayed favoured. The figures are rev-vdW-DF2's. Its new cases are too few for a pass. Of 6 processes that grew the metal, it grew it in 3, but all of those are just old cases with one more dose. In 6 that grew an oxide or a nitride, it grew no metal, but nothing else either. For 7 precursors, its temperatures of decomposition were a mean 219 K from the published ones (42% of the absolute temperature; +162 K with its sign), or 120 K (23%; +40 K) if their carbon can become graphite, against 85 K for guessing their median. Many of the published ones are only upper bounds, and one is disputed. On the old cases, which are no test of the changes, it grew the metal in 19 of the 24 that did (RPBE in 4, and rev-vdW-DF2 in 2 if every adsorbate crowds every other), and wrongly in 3 of the 11 that didn't. It was off by 78 K (16%; +58 K) in 18 lowest reported temperatures of growth, against 47 K for guessing, and by 267 K (50%; +255 K) in 8 of decomposition, or 126 K (24%; +37 K) with graphite, against 86 K. Temperatures outside 50 to 650 °C count as those ends, and without graphite 9 of the 15 precursors didn't decompose below 650 °C. Most of the processes that grew the metal burn the ligands of Ru, Rh or Ir, and none confirms the model's growth from a chloride, or of a silicide or an aluminide.", "The model also missed our pass mark on published processes for Co, Cu, Ni, Pt, W and four nitrides, with no silicide or aluminide among them. They were listed beforehand, but the model was then changed after runs on closely related cycles, and a few weren't calculated. In rev-vdW-DF2 it grew the metal in 13 of 15 that did (7 if every adsorbate crowds every other, and 4 in RPBE), though two of those were only a Cu precursor's own decomposition. The count stayed at 13 until more of nitrogen's steps were added, which made it 14, but that came after these results had been seen, so the gain is no test. It grew the metal in just 2 of 12 more that had been set aside as poorer tests. It grew a conducting nitride in 2 of 10 that did, and only from 450 °C. Of 28 that gave an oxide, another nitride or nothing, it wrongly grew the conductor in 11 (4 with that crowding), and nothing in 14. With O₂ or O₃ as the only co-reactant, all 12 processes of Co, Cu, Ni and W really gave oxides, but it gave the metal in 7. It was off by a mean 122 K (23% of the absolute temperature; +89 K with its sign) in 11 lowest reported temperatures of growth, most of all on the nitrides, against 79 K for guessing their median. In 11 temperatures of decomposition, many only bounds and none on Cu or Ni, it was off by 264 K (51%; +264 K), or 135 K (26%; +84 K) with graphite, against 66 K. Those figures count as 650 °C the 2 that didn't grow below that, and the 7 that didn't decompose (1 with graphite).", "Against the tabulated enthalpies of 26 whole reactions of 12 precursors (halides, carbonyls and RuO₄), for each molecule of precursor, the mean absolute error was 1.57 eV (47% of the mean size) in rev-vdW-DF2, 1.59 (47%) in r²SCAN+rVV10, 1.94 (57%) in optB88-vdW and 1.76 (52%) in RPBE. Every one was too far uphill in every method, so the methods' spread doesn't show this error. VASP repeated three of them in all but RPBE, and was a further 0.05 to 0.36 eV uphill (2% to 13% of the error). In rev-vdW-DF2, 93 differences between them of over 0.3 eV (5.1 on average) were 15% off, and 95% had the right sign. So rev-vdW-DF2 missed our pass mark (0.5 eV and 15%). For 3 that burn two precursors' ligands, the mean absolute error was 5.53 eV (8.9% of the mean size) in rev-vdW-DF2, 4.46 (7.1%) in r²SCAN+rVV10, 5.67 (9.1%) in optB88-vdW and 4.88 (7.8%) in RPBE. So rev-vdW-DF2 missed our pass mark (the same).", "Against 15 barriers of small molecules on Ru, Rh, Ir and NiAl, derived from measurements (three are those of functionals that match molecular beams, one of them RPBE), the mean absolute error was 0.41 eV (46% of the mean size) in rev-vdW-DF2, 0.50 (55%) in r²SCAN+rVV10, 0.35 (39%) in optB88-vdW and 0.16 (18%) in RPBE. On average rev-vdW-DF2 put the 7 from the gas 0.56 eV (77%) too low, the 5 splittings on the surface 0.29 eV (31%) too low and the 3 recombinations 0.28 eV (22%) too high. In rev-vdW-DF2, 29 differences between them of over 0.2 eV (0.87 on average) were 58% off, and 86% had the right sign. So rev-vdW-DF2 missed our pass mark (0.2 eV and 25%, with differences under 50% off and 85% right in sign). RPBE met it. Trends between faces are barely tested. No measured case had a halogen, a precursor or a large ligand, or was on Mo or a silicide.", "Against 9 binding energies of H, O and small molecules on Ru, Rh and Ir, derived from measurements, the mean absolute error was 0.33 eV (29% of the mean size) in rev-vdW-DF2, 0.49 (43%) in r²SCAN+rVV10, 0.33 (29%) in optB88-vdW and 0.29 (25%) in RPBE. In rev-vdW-DF2, all of them were too strong. RPBE's error is mostly that of NH₃ and two alkanes, which it binds too weakly or not at all. In rev-vdW-DF2, 7 differences between them of over 0.2 eV (0.61 on average) were 25% off, and 100% had the right sign. So rev-vdW-DF2 missed our pass mark (0.2 eV and 25%, with differences under 50% off and 85% right in sign). Trends between faces are barely tested. No measured case had a halogen, a precursor or a large ligand, or was on Mo or a compound."], "this_network": {"fragments": 74, "steps": {"with a saddle": 105, "with no saddle on their lowest proposed path": 1, "with an estimated top": 5}, "layers": 14}, "how_steps_are_given": "Each functional's list is the reaction energy and the barrier (electronic, in eV), and log10 of the rate constant per second at 200, 300 and 400 °C. All are for the bare face, and count from reactants that lie apart, so crowding changes them. A rate is the constant times each reactant's coverage, and a landing's is for one site at its dose's pressure. The bonds and the prefactor are rev-vdW-DF2's, and the prefactor goes with the electronic barrier at 300 °C. The lists of fastest steps rank only scissions, chosen transfers and desorption, and not additions or most other reverse steps, which may be faster.", "cycle": {"simulation": "rev-vdW-DF2's at 75 °C", "outcome": "self-limited growth", "its last cycle's balance for each Cu atom, to two figures, without traces but with side reactions, which an endless supply of gas can make huge": "Cu(acac)2(g) + SiH(CH3)3(g) → Cu(s) + 1.1 Si(CH3)3(OC(CH3)(CHC(CH3)(O)))(g) + 0.93 Hacac(g) + 0.051 H2(g)", "route": "One closed route along that cycle's net flows, for one unit of Cu. Others run beside it, so its net reaction needn't be the balance.", "net": {"reaction": "Cu(acac)2(g) + SiH(CH3)3(g) → Cu(s) + Si(CH3)3(OC(CH3)(CHC(CH3)(O)))(g) + Hacac(g)", "electronic energy, and free energy at 200, 300 and 400 °C with each gas at 1 bar, in eV": {"rev-vdW-DF2": [-1.54, -1.59, -1.61, -1.63], "r²SCAN+rVV10": [-1.35, -1.39, -1.41, -1.43], "optB88-vdW": [-1.44, -1.48, -1.5, -1.53], "RPBE": [-1.21, -1.25, -1.27, -1.29]}, "agreement": "The functionals agree on the sign at 300 °C, where they differ by up to 0.34 eV, or 23% of its mean size.", "by_other_methods": {"about": "Enthalpy at 298 K, partly from measurement. The gases and the solid's free atoms are in each method, in Gaussians, with rev-vdW-DF2's vibrations. The atoms condense by their elements' measured enthalpies of sublimation (CRC Handbook, 2000), and a compound forms from its elements in rev-vdW-DF2. It has no spin–orbit coupling, whose lowering of a heavy atom would put deposition further downhill. No rate or simulation uses it. Against the tabulated enthalpies of 12 reductions of gaseous halides and oxides by H₂, the mean absolute error was 0.46 eV (20% of the mean size) in ωB97M-V, 0.55 (23%) in ωB97M(2) and 0.35 (15%) in CCSD(T). So ωB97M-V missed our pass mark (0.5 eV and 15%). On the 26 reactions by which the slabs' methods were checked, the mean absolute error was 0.72 eV (21% of the mean size) in ωB97M-V, 0.85 (25%) in ωB97M(2) and 0.32 (9.4%) in CCSD(T). On the 3 that burn ligands, the mean absolute error was 1.68 eV (2.7% of the mean size) in ωB97M-V, 1.68 (2.7%) in ωB97M(2) and 0.32 (2.1%) in CCSD(T) (on the 1 that gave a value). No scored case had Rh or Ir.", "enthalpy_at_25_°C_eV": {"ωB97M-V": -1.34, "ωB97M(2)": -1.39}}}, "doses": [{"dose": "Cu(acac)2", "sum": "Cu(acac)2(g) + Si(CH3)3* → Cu(s) + Si(CH3)3(OC(CH3)(CHC(CH3)(O)))(g) + acac*", "steps": [{"step": "Cu(acac)2(g) → Cu(acac)2*", "rev-vdW-DF2": [-1.55, 0.0, 3.7, 3.7, 3.6], "r²SCAN+rVV10": [-2.0, 0.0, 3.7, 3.7, 3.6], "optB88-vdW": [-1.8, 0.0, 3.7, 3.7, 3.6], "RPBE": [0.94, 0.94, -11.4, -9.6, -8.2]}, {"step": "Cu(acac)2* → Cu(acac)* + acac*", "rev-vdW-DF2": [-0.04, 0.1, 11.4, 11.6, 11.7], "r²SCAN+rVV10": [-0.05, 0.1, 11.4, 11.6, 11.8], "optB88-vdW": [0.02, 0.11, 11.3, 11.5, 11.7], "RPBE": [-0.54, 0.0, 13.0, 13.1, 13.1], "bonds_at_the_saddle": "Cu–O 2.41 Å", "log10_prefactor": 12.5}, {"step": "Cu(acac)* → Cu* + acac*", "rev-vdW-DF2": [0.57, 0.67, 5.7, 7.0, 7.8], "r²SCAN+rVV10": [0.52, 0.65, 5.9, 7.1, 7.9], "optB88-vdW": [0.53, 0.62, 6.3, 7.4, 8.2], "RPBE": [0.96, 1.08, 1.3, 3.3, 4.7], "bonds_at_the_saddle": "Cu–O 2.54 Å", "log10_prefactor": 12.8}, {"step": "acac* + Si(CH3)3* → Si(CH3)3(OC(CH3)(CHC(CH3)(O)))*", "rev-vdW-DF2": [-0.55, 0.99, 1.4, 3.2, 4.5], "r²SCAN+rVV10": [-0.24, 1.22, -1.1, 1.1, 2.7], "optB88-vdW": [-0.63, 0.93, 2.1, 3.8, 5.0], "RPBE": [-0.91, 1.23, -1.2, 1.1, 2.7], "bonds_at_the_saddle": "O–Si 2.10 Å", "log10_prefactor": 11.9}, {"step": "Si(CH3)3(OC(CH3)(CHC(CH3)(O)))* → Si(CH3)3(OC(CH3)(CHC(CH3)(O)))(g)", "rev-vdW-DF2": [1.04, 1.04, 8.3, 10.1, 11.3], "r²SCAN+rVV10": [1.37, 1.37, 4.9, 7.2, 8.9], "optB88-vdW": [1.25, 1.25, 6.1, 8.3, 9.8], "RPBE": [-0.47, 0.0, 13.0, 13.1, 13.1], "log10_prefactor": 19.3}, {"step": "Cu* → Cu(s)", "reaction_energy_eV": {"rev-vdW-DF2": -0.81, "r²SCAN+rVV10": -0.97, "optB88-vdW": -0.76, "RPBE": -0.7}}]}, {"dose": "SiH(CH3)3", "sum": "acac* + SiH(CH3)3(g) → Hacac(g) + Si(CH3)3*", "steps": [{"step": "SiH(CH3)3(g) → SiH(CH3)3*", "rev-vdW-DF2": [-0.54, 0.0, 5.0, 4.9, 4.9], "r²SCAN+rVV10": [-0.7, 0.0, 5.0, 4.9, 4.9], "optB88-vdW": [-0.63, 0.0, 5.0, 4.9, 4.9], "RPBE": [0.19, 0.19, 0.1, 0.7, 1.1]}, {"step": "SiH(CH3)3* → Si(CH3)3* + H*", "rev-vdW-DF2": [-0.15, 0.28, 9.6, 10.0, 10.2], "r²SCAN+rVV10": [-0.37, 0.18, 10.6, 10.8, 11.0], "optB88-vdW": [-0.05, 0.35, 8.7, 9.3, 9.7], "RPBE": [0.16, 0.52, 6.9, 7.8, 8.4], "bonds_at_the_saddle": "Si–H 1.89 Å", "log10_prefactor": 12.4}, {"step": "acac* + H* → Hacac*", "rev-vdW-DF2": [-0.1, 0.94, 4.2, 5.8, 7.0], "r²SCAN+rVV10": [0.28, 1.18, 1.6, 3.7, 5.2], "optB88-vdW": [-0.1, 0.99, 3.6, 5.4, 6.6], "RPBE": [-0.41, 1.01, 3.3, 5.1, 6.4], "bonds_at_the_saddle": "O–H 1.42 Å", "log10_prefactor": 14.1}, {"step": "Hacac* → Hacac(g)", "rev-vdW-DF2": [0.58, 0.58, 10.8, 11.7, 12.3], "r²SCAN+rVV10": [0.81, 0.81, 8.3, 9.7, 10.6], "optB88-vdW": [0.73, 0.73, 9.2, 10.4, 11.2], "RPBE": [-0.42, 0.0, 13.0, 13.1, 13.1], "log10_prefactor": 16.8}]}]}, "competing_reactions": {"fastest_steps_of_each_reactant_and_ligand": {"Cu(acac)2*": [{"step": "Cu(acac)2* → Cu(acac)* + acac*", "values": "as above"}, {"step": "Cu(acac)2* + H* → Cu(acac)* + Hacac*", "note": "Its top is the highest of several saddles.", "rev-vdW-DF2": [-0.14, 0.66, 5.8, 7.0, 7.9], "r²SCAN+rVV10": [0.23, 0.85, 3.8, 5.3, 6.4], "optB88-vdW": [-0.08, 0.69, 5.5, 6.7, 7.6], "RPBE": [-0.96, 0.73, 5.1, 6.4, 7.4], "bonds_at_the_saddle": "Cu–O 2.03 Å, O–H 1.48 Å", "log10_prefactor": 12.8}, {"step": "Cu(acac)2* → Cu(acac)2(g)", "rev-vdW-DF2": [1.55, 1.55, 1.6, 4.4, 6.4], "r²SCAN+rVV10": [2.0, 2.0, -3.2, 0.4, 2.9], "optB88-vdW": [1.8, 1.8, -1.0, 2.2, 4.5], "RPBE": [-0.94, 0.0, 13.0, 13.1, 13.1], "log10_prefactor": 18.0}], "SiH(CH3)3*": [{"step": "SiH(CH3)3* → SiH(CH3)3(g)", "rev-vdW-DF2": [0.54, 0.54, 10.0, 10.9, 11.4], "r²SCAN+rVV10": [0.7, 0.7, 8.4, 9.5, 10.3], "optB88-vdW": [0.63, 0.63, 9.1, 10.1, 10.8], "RPBE": [-0.19, 0.0, 13.0, 13.1, 13.1], "log10_prefactor": 15.6}, {"step": "SiH(CH3)3* → Si(CH3)3* + H*", "values": "as above"}, {"step": "SiH(CH3)3* → SiH(CH3)2* + CH3*", "note": "Its top isn't a converged saddle, but is held where a learned potential's was.", "rev-vdW-DF2": [0.53, 1.16, -0.5, 1.5, 3.0], "r²SCAN+rVV10": [0.23, 0.94, 1.7, 3.4, 4.6], "optB88-vdW": [0.69, 1.3, -2.0, 0.3, 1.9], "RPBE": [0.96, 1.68, -6.1, -3.1, -0.9], "log10_prefactor": 11.7}], "acac*": [{"step": "acac* → CH3C(O)CHC(CH2)O* + H*", "rev-vdW-DF2": [0.44, 1.16, 1.4, 3.2, 4.5], "r²SCAN+rVV10": [0.18, 1.05, 2.5, 4.1, 5.3], "optB88-vdW": [0.57, 1.29, -0.1, 2.0, 3.5], "RPBE": [0.95, 1.57, -3.0, -0.4, 1.4], "bonds_at_the_saddle": "C–H 1.68 Å", "log10_prefactor": 13.4}, {"step": "acac* → CH3C(CH)O* + CH3CO*", "rev-vdW-DF2": [1.1, 1.28, -0.8, 1.4, 3.1], "r²SCAN+rVV10": [1.03, 1.26, -0.6, 1.6, 3.2], "optB88-vdW": [1.2, 1.38, -1.9, 0.6, 2.3], "RPBE": [1.09, 1.5, -3.2, -0.5, 1.4], "bonds_at_the_saddle": "C–C 2.19 Å", "log10_prefactor": 12.7}]}, "the_precursor_alone": {"about": "One dose and purge of the precursor on the clean face at 400 °C, in rev-vdW-DF2's simulation.", "gases_given_off_less_taken_up_per_nm2": {"CH2CO(g)": 6.4, "Cu(acac)2(g)": -5.8, "Hacac(g)": 5.2, "H2O(g)": 2.4, "CH3CCH(g)": 2.2, "H2(g)": 0.94, "CO(g)": 0.016}, "left_on_each_nm2": {"CH3C(C)O*": 2.9, "CH2CC*": 1.2, "O*": 1.1, "CH3CC*": 0.085, "CH3C(CH)O*": 0.054}, "one_of_its_routes": "Cu(acac)2(g) → Cu(s) + 4/3 Hacac(g) + 2/3 CH3C(C)O* + 2/3 CH2CO(g)", "steps": [{"step": "Cu(acac)2(g) → Cu(acac)2*", "values": "as above"}, {"step": "Cu(acac)2* → Cu(acac)* + acac*", "values": "as above"}, {"step": "Cu(acac)* → Cu* + acac*", "values": "as above"}, {"step": "acac* → CH3C(O)CHC(CH2)O* + H*", "times": "2/3", "values": "as above"}, {"step": "CH3C(O)CHC(CH2)O* → CH3C(CH)O* + CH2CO*", "times": "2/3", "rev-vdW-DF2": [1.32, 1.32, 0.9, 3.3, 5.0], "r²SCAN+rVV10": [1.51, 1.53, -1.4, 1.4, 3.3], "optB88-vdW": [1.31, 1.31, 1.2, 3.5, 5.2], "RPBE": [0.72, 0.98, 4.5, 6.2, 7.5], "bonds_at_the_saddle": "C–C 2.54 Å", "log10_prefactor": 14.9}, {"step": "CH3C(CH)O* → CH3C(C)O* + H*", "times": "2/3", "rev-vdW-DF2": [0.83, 1.45, -0.7, 1.8, 3.5], "r²SCAN+rVV10": [0.8, 1.48, -1.0, 1.5, 3.3], "optB88-vdW": [0.87, 1.5, -1.2, 1.3, 3.1], "RPBE": [0.86, 1.53, -1.5, 1.1, 2.9], "bonds_at_the_saddle": "C–H 1.86 Å", "log10_prefactor": 14.5}, {"step": "acac* + H* → Hacac*", "times": "4/3", "values": "as above"}, {"step": "Hacac* → Hacac(g)", "times": "4/3", "values": "as above"}, {"step": "CH2CO* → CH2CO(g)", "times": "2/3", "rev-vdW-DF2": [0.39, 0.39, 12.1, 12.6, 13.0], "r²SCAN+rVV10": [0.55, 0.55, 10.4, 11.2, 11.8], "optB88-vdW": [0.42, 0.42, 11.7, 12.3, 12.7], "RPBE": [-0.16, 0.0, 13.0, 13.1, 13.1], "log10_prefactor": 16.0}, {"step": "Cu* → Cu(s)", "values": "as above"}]}, "by_thermodynamics": {"about": "Each reactant's most favourable overall reaction by itself or with the film, whatever its rate, among the calculated solids and this network's gases, by rev-vdW-DF2's free energy at 300 °C.", "Cu(acac)2": {"reaction": "Cu(acac)2(g) → Cu(s) + 9/2 C(s) + 2 CO2(g) + 7/2 CH4(g)", "electronic energy, and free energy at 200, 300 and 400 °C with each gas at 1 bar, in eV": {"rev-vdW-DF2": [-3.47, -6.43, -6.98, -7.52], "r²SCAN+rVV10": [-3.21, -6.17, -6.73, -7.27], "optB88-vdW": [-3.44, -6.4, -6.96, -7.5], "RPBE": [-3.61, -6.57, -7.13, -7.67]}, "agreement": "The functionals agree on the sign at 300 °C, where they differ by up to 0.40 eV, or 6% of its mean size."}, "SiH(CH3)3": {"reaction": "SiH(CH3)3(g) → SiC(s) + H2(g) + 2 CH4(g)", "electronic energy, and free energy at 200, 300 and 400 °C with each gas at 1 bar, in eV": {"rev-vdW-DF2": [-0.45, -1.55, -1.74, -1.93], "r²SCAN+rVV10": [-0.39, -1.49, -1.69, -1.88], "optB88-vdW": [-0.4, -1.51, -1.7, -1.89], "RPBE": [-0.05, -1.16, -1.35, -1.54]}, "agreement": "The functionals agree on the sign at 300 °C, where they differ by up to 0.39 eV, or 24% of its mean size."}}, "decomposition_in_the_gas": {"method": "Single points in Gaussian bases in our DFT code, on PBE0-D3(BJ) structures, for the single steps that a search with the learned potential OrbMol-v2 found likeliest. Saddles have transition-state theory's rates, and bonds that break without one a ceiling, from rejoining at every collision. The rates are for 10 Pa of the vapour in 100 Pa of N2, and are forward ones alone, so less is lost where the products rejoin. Surfaces, chains and routes of several steps aren't counted, and can be far faster. Against 5 measured rates of silanes' and aluminium alkyls' eliminations at high pressure, the rates were off by a mean factor of 18.1 in ωB97M-V, 19.8 in PBE0-D3(BJ) and 86.0 in r²SCAN-D4. As free-energy barriers, in ωB97M-V, 8 differences between them of over 0.2 eV (0.68 on average) were 29% off, and 100% had the right sign. So ωB97M-V missed our pass mark (tenfold, with differences under 50% off and 85% right in sign). No transition metal's rate was checked, nor the slowing at low pressure. These rates aren't in the simulation.", "Cu(acac)2": {"fastest_at_400_°C": "Cu(acac)2 → Cu(acac) + acac", "log10 of a ceiling on the calculated channels' forward rate per second at 200, 300 and 400 °C": {"ωB97M-V": [-11.2, -6.0, -2.1], "PBE0-D3(BJ)": [-11.6, -6.8, -3.0], "r²SCAN-D4": [-8.2, -4.2, -1.4], "ωB97M(2)": [-9.2, -4.1, -0.4]}}, "SiH(CH3)3": {"fastest_at_400_°C": "SiH(CH3)3 → Si(CH3)2 + CH4", "log10 of the calculated channels' forward rate per second at 200, 300 and 400 °C": {"ωB97M-V": [-21.5, -15.3, -10.8], "PBE0-D3(BJ)": [-20.0, -14.0, -9.5], "r²SCAN-D4": [-19.3, -13.0, -8.4], "ωB97M(2)": [-22.0, -15.7, -11.0], "CCSD(T)": [-21.1, -14.9, -10.3]}}}}, "simulated_growth": {"about": "Simulated every 25 °C. Growth is the metal's atoms a nm² in the last cycle, and counts from 0.15. It's unlimited, as in chemical vapour deposition, if it's over 30 or if a dose of the precursor by itself still deposits over a quarter as much after 200 to 1,900 s of it, on the shared steps, which lack any traps or routes that this cycle's add. That deposit may then still be changing, by tenfold or more. What one reactant deposits otherwise is named at about that share, and etching is a net loss of the metal. Such rates assume an endless supply of gas. Self-limited growth needn't be saturated, since the cycle may clear the residues that stop a reactant by itself. A window is where growth is self-limited, the metal's share of the deposit is within 9 at.% of the film's, the precursor doesn't go on depositing with its residues, and no foreign solid is named. One is named only if it's favoured at the end of every dose (in unlimited growth, of the precursor's), among the elements and the incomplete set of compounds, nearly all binary, that were calculated. The face also has to hold over one atom a nm² of each of its foreign elements, even if only in whole ligands, so a solid may be favoured within a window too. Of several, the one that gains most for each of its atoms is named, though another may be more stable. All four functionals put every checked deposition from a halide, a carbonyl or RuO4 too far uphill, by about half of its enthalpy's mean size, so a lack of growth, or etching, may be false even where they agree.", "doubt": "As the precursor lands, a ligand already lets go of much of its hold on the metal, so its binding includes that, and its first barriers aren't those of the whole molecule. Whether a search finds such a form is partly chance, and can make similar precursors' binding differ by over 2 eV. The precursor's carbon has no sink in the model's main runs, so any that stays shuts the face, and limits the growth by assumption. A lack of deposition by the precursor alone, or a window's upper end, is therefore no sign that it's stable. In the other limit, if its carbon can also become graphite with no barrier, which may be too easy, the precursor alone first goes on depositing at 450 °C in rev-vdW-DF2. Only bare C atoms and chains become graphite, so any other fragments can jam the face, and delay that by over 100 K. Whether rev-vdW-DF2 has a window rests on which adsorbates are assumed to crowd each other.", "rev-vdW-DF2": {"outcomes": {"50 to 75 °C": "self-limited growth", "100 °C": "no growth of Cu", "125 °C": "self-limited growth", "150 to 175 °C": "no growth of Cu, with solid C favoured", "200 °C": "no growth of Cu", "225 to 475 °C": "no growth of Cu, with solid SiO2 favoured", "500 to 625 °C": "no growth of Cu, with solid C favoured", "650 °C": "unlimited growth, with solid C favoured"}, "°C": [100, 150, 200, 250, 300, 350, 400], "Cu in a cycle": [0.12, 0, 0.032, 0.007, 0, 0, 0], "Cu from the precursor alone, with no sink for its carbon": [0, 0.023, 0, 0, 0, 0.013, 0], "Cu from the precursor alone, if its residues can form solids, and its carbon graphite, with no barrier": [0, 0.023, 0, 0, 0, 0.013, 0], "still_changing_in_the_last_cycle": "50 to 150, 200 to 275, 325 and 475 to 500 °C", "earlier_cycles_that_did_grow_where_the_last_doesn't,_if_ten_or_more": {"100 °C": 73, "150 °C": 37, "350 °C": 11}, "where_the_layer_swings_from_cycle_to_cycle_so_that_the_last_ones'_mean_is_given": "525 °C", "C left in broken ligands by its first dose": [0.7, 4.1, 11, 17, 17, 14, 13]}, "r²SCAN+rVV10": {"outcomes": {"50 to 100 °C": "no growth of Cu", "125 to 175 °C": "no growth of Cu, with solid C favoured", "200 °C": "no growth of Cu, with solid SiO2 favoured", "225 °C": "no growth of Cu", "250 to 450 °C": "no growth of Cu, with solid SiO2 favoured", "475 to 625 °C": "no growth of Cu, with solid C favoured", "650 °C": "no growth of Cu, with solid C favoured; the precursor by itself deposits more if its residues can form Cu4O3"}, "°C": [100, 150, 200, 250, 300, 350, 400], "Cu in a cycle": [0.0073, 0.0055, 0, 0, 0, 0, 0], "Cu from the precursor alone, with no sink for its carbon": [0, 0, 0.015, 0, 0, 0, 0.0055], "Cu from the precursor alone, if its residues can form solids, and its carbon graphite, with no barrier": [0, 0, 0.015, 0, 0, 0, 0.0079], "still_changing_in_the_last_cycle": "250, 475 to 550 and 650 °C", "C left in broken ligands by its first dose": [6.8, 13, 16, 13, 17, 17, 16], "at_400_°C_where_the_cycles_give_no_growth": {"left_on_each_nm2": {"Si*": 14, "CH3C(C)O*": 4.1, "CH2CC*": 1.3, "C2*": 0.31}, "most_limiting_step": "CH2* → CH* + H*, in the dose and purge of SiH(CH3)3. Its barrier on the bare face is 0.93 eV. Made ten times faster both ways, it raises the growth a few cycles later from 0.00032 to 0.0031, the most of 20 tried that pile up no residue. Over the last 20 of 200 more cycles the mean growth is 0.0034 with that haste, and 0.00054 without."}}, "optB88-vdW": {"outcomes": {"50 to 175 °C": "self-limited growth", "200 °C": "no growth of Cu, with solid C favoured", "225 °C": "no growth of Cu", "250 to 275 °C": "no growth of Cu, with solid Cu2O favoured", "300 to 475 °C": "no growth of Cu, with solid SiO2 favoured", "500 to 625 °C": "no growth of Cu, with solid C favoured", "650 °C": "no growth of Cu, with solid C favoured; the precursor by itself deposits more if its residues can form Cu2O"}, "°C": [100, 150, 200, 250, 300, 350, 400], "Cu in a cycle": [0.73, 0.78, 0.054, 0.062, 0, 0, 0], "Cu from the precursor alone, with no sink for its carbon": [0, 0.022, 0, 0, 0, 0.019, 0.014], "Cu from the precursor alone, if its residues can form solids, and its carbon graphite, with no barrier": [0, 0.022, 0, 0, 0, 0.022, 0.019], "still_changing_in_the_last_cycle": "75, 150, 225 to 275, 325 and 475 to 525 °C", "C left in broken ligands by its first dose": [0.034, 0.45, 4.9, 16, 17, 15, 12]}, "RPBE": {"outcomes": {"50 to 400 °C": "no growth of Cu", "425 to 650 °C": "no growth of Cu, with solid Cu15Si4 favoured"}, "°C": [100, 150, 200, 250, 300, 350, 400], "Cu in a cycle": [0, 0, 0, 0, 0, 0, 0], "Cu from the precursor alone, with no sink for its carbon": [0, 0, 0, 0, 0, 0, 0], "Cu from the precursor alone, if its residues can form solids, and its carbon graphite, with no barrier": [0, 0, 0, 0, 0, 0, 0], "C left in broken ligands by its first dose": [0, 0, 0, 0, 0, 0, 0], "at_400_°C_where_the_cycles_give_no_growth": {"left_on_each_nm2": {"Si*": 0.52}, "most_limiting_step": "Cu(acac)2* → Cu(acac)* + acac*, in the dose and purge of Cu(acac)2. Its barrier on the bare face is 0.00 eV. Made ten times faster both ways, it raises the growth a few cycles later from 8.5e-08 to 1.4e-07, the most of 33 tried that pile up no residue. Over the last 20 of 200 more cycles the mean growth is 1.4e-07 with that haste, and 8.5e-08 without."}}, "rev-vdW-DF2, if every adsorbate crowds every other": {"50 to 125 °C": "no growth of Cu", "150 °C": "no growth of Cu, with solid C favoured", "175 to 275 °C": "no growth of Cu", "300 °C": "no growth of Cu, with solid C favoured", "325 to 350 °C": "no growth of Cu, with solid SiO2 favoured", "375 to 400 °C": "no growth of Cu, with solid Cu15Si4 favoured", "425 to 450 °C": "no growth of Cu, with solid Si favoured", "475 to 525 °C": "no growth of Cu, with solid C favoured", "550 to 650 °C": "no growth of Cu, with solid Si favoured"}}, "one_simulated_cycle": {"about": "Cycle 100 of rev-vdW-DF2's simulation at 75 °C, on each nm². Only the largest amounts are given.", "doses": [{"dose": "Cu(acac)2", "gases_given_off_less_taken_up": {"Si(CH3)3(OC(CH3)(CHC(CH3)(O)))(g)": 0.19, "Cu(acac)2(g)": -0.19, "SiH(CH3)3(g)": 0.088}, "left_after_its_purge": {"acac*": 2.7, "Si(CH3)2(OC(CH3)(CHC(CH3)(O)))*": 1.4, "CH3C(O)CHC(CH2)O*": 0.18, "Si(CH3)3*": 0.15}}, {"dose": "SiH(CH3)3", "gases_given_off_less_taken_up": {"SiH(CH3)3(g)": -0.28, "Hacac(g)": 0.17, "H2(g)": 0.0094}, "left_after_its_purge": {"acac*": 2.6, "Si(CH3)2(OC(CH3)(CHC(CH3)(O)))*": 1.4, "Si(CH3)3*": 0.43, "CH3C(O)CHC(CH2)O*": 0.088}}], "atoms_still_piling_up_in_each_cycle": {"C": 0.014, "O": 0.009, "H": 0.006}}, "simulated_window_up_to_400_°C": {"rev-vdW-DF2": "50 to 75 and 125 °C", "r²SCAN+rVV10": "none", "optB88-vdW": "50 to 175 °C", "RPBE": "none", "agreement": "The functionals disagree on whether there is one.", "rev-vdW-DF2, if every adsorbate crowds every other": "none", "what the precursor's own deposition leaves of each window if its carbon can also become graphite with no barrier": {"rev-vdW-DF2": "50 to 75 and 125 °C", "optB88-vdW": "50 to 175 °C"}}}